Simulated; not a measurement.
{"material": "amorphous SiO₂/largely crystalline HfO₂ with an oxide layer of Lu, at 3.6×10¹⁴ cations/cm²", "family": "thinner and thicker dipole layers between amorphous silica and largely crystalline hafnia", "design": {"dopant": "Lu", "codopant": null, "share": 50, "cations": 4}, "added_cations_1e14_per_cm2": {"Lu": 3.63}, "method": "Learned potentials made this structure. NEP89 quenched the two films, and PET-MAD relaxed them, and then, with every mass set to 25 u, melted the middle of the stack at 5000 K, held it at 3200 K for 4.5 ps, cooled it to 1400 K in 9 ps and then to 100 K, and relaxed it. r²SCAN at 500 eV (PAW, Γ point, dipole correction) then relaxed it for up to 12 steps, towards 0.12 eV/Å. Atoms tagged 0 stayed where the potentials put them, and those tagged 2 moved as one body. The undoped stacks' and crystalline oxides' values were calculated beforehand in the DFT code, with the same PAW files. A threshold shift is the vacuum step of a blank, which is the same stack with a layer of HfO₂, less this stack's. The blank's layer has as many cations as this one. What HSE06 adds to the blank is taken from a blank with eight. No cell was tested for whether bonds still join the silica to the hafnia.", "check_against_measurements": "At this dose the method failed its check. With La, Al and Y, mean shifts from the blank were 0.165 V off, where predicting no shift gives 0.166, though the three came out in the measured order. From the stack with no layer, which wasn't the check's zero, they were 0.05 V off. The measured values were interpolated or scaled from other doses, and the other elements and quantities are unchecked at this one. No measured shift was compared for Lu.", "limits": "There is no silicon channel, gate metal or fixed charge, and the layer was put at the interface by hand. The potentials have no explicit long-range electrostatics. PET-MAD's energies favour large dipoles more than r²SCAN's do, so it probably exaggerates differences between layers. The slab's free faces can set its gap. The melt's height is fixed by an assumed volume for each oxide, which the added thickness mostly repeats.", "note": "This is one small glass. Its step scatters from glass to glass by 0.6 to 1.2 V, depending on the layer, so only the mean of many is a prediction. A state's shares are as the DFT code divides it among the atoms, and another division would give other shares.", "zero_of_the_shifts": "The blank only adds HfO₂ to HfO₂, which should shift nothing, yet its vacuum step lies 0.21 ± 0.05 V from that of the stack with no layer, for an unknown cause. So the zero of these shifts is unsure by about that much, and those from the blank were mostly more negative than the measured ones. This layer's mean shift is negative from the blank and positive from the stack with no layer, so the calculation doesn't show which way it moves a threshold.", "threshold_shift_of_all_cells_V": {"mean": -0.047, "standard_error": 0.087, "cells": 128, "mean_from_the_stack_with_no_layer": 0.166}, "r2SCAN": {"vacuum_step_hafnia_less_silica_eV": -0.226, "slab_gap_eV": 3.305, "highest_filled_state_shares": {"O": 0.95, "Si": 0.0, "Hf": 0.05, "Lu": 0.0}, "lowest_empty_state_shares": {"O": 0.53, "Si": 0.46, "Hf": 0.0, "Lu": 0.0}, "threshold_shift_V": -2.249, "largest_force_left_eV_per_angstrom": 0.115, "dopants": {"Lu": {"effective_coordination_number": 4.88, "oxygen_bond_angstrom": 2.161, "share_of_its_oxygens_on_Si": 0.55, "share_of_its_oxygens_on_Hf": 0.7}}, "Si_O_Si_bridges": 41, "oxygens_on_one_Si": 14, "O_O_bonds": 0}, "structure_from_the_learned_potentials": {"cell_angstrom": [10.5, 10.5, 28.0], "elements": "O O O O O O Si Si Si O O O Si O Si Si Si Si O O O O O Si O O O Si O O Si O O O Si O O O Si O O Si O O O O O Si Si O Si O O O O O Si O O Si O Si O Si Si Si O O Si O O O O Hf Hf O Hf Hf O O Hf O O O Hf O O O O O O O Hf O Hf O O O O O Hf Hf O O O Hf Hf Hf O Hf O Hf O O O Hf O Hf O O O O O Hf O O O O O Hf O O Hf O Hf O O O Hf O O Hf Hf O O O Lu Lu O O O Lu O Lu", "tags": "1100110000001101000110000111010110110110110000010000101110000101010101111222211212222121212221212122212221121111211212122121111222121111111122121111111111", "positions_angstrom": [[4.874, 7.423, 14.416], [6.376, 2.283, 14.362], [2.245, 6.961, 6.032], [9.739, 0.756, 5.246], [0.079, 1.361, 10.608], [7.331, 10.051, 9.97], [4.377, 3.445, 6.814], [8.325, 4.834, 6.594], [2.793, 5.748, 6.961], [3.972, 4.904, 6.182], [1.731, 2.239, 8.884], [9.006, 8.667, 5.573], [6.314, 7.628, 13.566], [5.799, 8.24, 12.11], [6.05, 4.673, 8.822], [7.838, 0.298, 11.344], [5.438, 9.182, 6.65], [8.047, 7.608, 6.371], [8.058, 1.578, 7.017], [2.506, 1.473, 11.442], [3.865, 8.021, 10.453], [2.16, 9.079, 7.783], [0.265, 2.458, 6.822], [9.608, 6.411, 8.605], [4.755, 3.789, 8.374], [6.945, 4.065, 9.987], [1.987, 8.093, 14.221], [0.185, 10.364, 11.159], [3.973, 8.956, 5.975], [5.704, 2.982, 11.943], [6.451, 1.424, 6.894], [7.921, 1.854, 10.891], [1.091, 3.754, 10.953], [10.213, 9.863, 7.453], [7.2, 3.223, 11.369], [8.203, 3.956, 12.422], [1.187, 9.284, 5.375], [5.642, 6.192, 9.381], [2.706, 0.596, 12.9], [9.506, 5.06, 7.707], [9.411, 6.065, 10.123], [1.084, 6.742, 14.131], [5.422, 9.258, 8.293], [1.712, 4.614, 7.432], [3.032, 2.526, 6.7], [6.487, 8.022, 6.244], [5.645, 2.652, 6.182], [4.365, 7.102, 9.3], [9.346, 2.083, 6.156], [3.34, 6.514, 8.273], [2.411, 8.58, 6.247], [6.914, 4.845, 7.441], [6.886, 0.255, 12.615], [8.411, 7.38, 7.98], [0.661, 9.405, 9.946], [9.207, 10.007, 11.713], [1.428, 2.28, 10.5], [0.404, 7.352, 8.376], [8.251, 6.157, 5.657], [1.647, 2.975, 7.455], [6.047, 0.08, 6.09], [4.598, 9.117, 11.516], [5.942, 1.275, 8.427], [5.075, 2.706, 13.428], [10.173, 9.781, 5.832], [5.919, 10.438, 9.328], [8.738, 3.546, 5.672], [4.864, 10.377, 10.531], [0.667, 8.96, 8.397], [3.855, 1.701, 13.447], [1.099, 10.279, 12.505], [2.326, 0.144, 14.532], [3.38, 4.539, 16.929], [1.967, 4.496, 21.222], [8.964, 4.49, 21.228], [0.215, 0.355, 20.93], [0.22, 7.08, 22.323], [7.036, 5.249, 17.994], [2.043, 6.986, 18.76], [7.218, 5.606, 20.943], [4.188, 5.601, 15.404], [7.218, 0.356, 20.937], [5.47, 5.936, 22.754], [0.2, 3.077, 20.739], [3.716, 1.827, 22.323], [2.056, 9.495, 19.121], [1.965, 0.687, 22.74], [8.253, 6.794, 18.281], [5.464, 3.124, 22.708], [3.587, 9.523, 17.054], [1.975, 8.38, 22.686], [3.734, 8.329, 20.735], [0.211, 1.828, 22.322], [0.761, 6.132, 12.722], [3.725, 7.082, 22.323], [5.233, 10.192, 15.198], [8.971, 8.377, 22.7], [8.708, 4.284, 18.988], [1.971, 5.94, 22.746], [1.959, 3.127, 22.689], [5.47, 9.742, 21.219], [8.905, 7.23, 16.193], [8.967, 0.682, 22.748], [3.72, 0.356, 20.928], [5.475, 8.378, 22.698], [7.123, 8.376, 18.675], [3.727, 8.116, 18.485], [5.47, 4.491, 21.231], [9.11, 0.301, 15.041], [3.777, 3.529, 18.622], [7.175, 0.951, 16.711], [7.083, 0.22, 14.607], [5.462, 0.682, 22.746], [9.03, 9.475, 19.025], [0.346, 4.208, 16.936], [7.214, 1.828, 22.33], [3.93, 1.864, 17.84], [8.966, 9.741, 21.221], [9.981, 1.568, 18.025], [8.973, 5.934, 22.752], [3.724, 3.078, 20.742], [1.885, 5.682, 15.091], [3.722, 5.604, 20.938], [3.602, 8.986, 15.141], [6.967, 6.186, 13.474], [1.856, 4.21, 19.063], [5.559, 4.315, 19.066], [8.958, 3.125, 22.706], [7.212, 3.075, 20.745], [1.968, 9.746, 21.215], [5.457, 9.588, 18.998], [0.217, 5.603, 20.937], [1.654, 5.632, 17.204], [7.763, 8.853, 16.817], [0.476, 8.462, 18.602], [5.889, 5.068, 16.28], [10.151, 7.467, 14.633], [5.64, 7.006, 18.4], [8.994, 0.173, 17.128], [3.427, 7.167, 16.558], [0.214, 8.327, 20.737], [7.223, 7.082, 22.33], [10.394, 3.339, 18.59], [7.224, 8.326, 20.74], [8.286, 5.37, 16.106], [0.075, 6.948, 17.242], [10.067, 4.91, 11.644], [5.188, 0.422, 17.272], [4.737, 4.206, 14.017], [0.131, 9.45, 16.786], [7.335, 8.64, 14.285], [7.167, 4.433, 14.513], [3.638, 9.687, 12.653], [0.393, 9.661, 14.557]]}, "structure_after_r2SCAN": {"cell_angstrom": [10.5, 10.5, 28.0], "elements": "O O O O O O Si Si Si O O O Si O Si Si Si Si O O O O O Si O O O Si O O Si O O O Si O O O Si O O Si O O O O O Si Si O Si O O O O O Si O O Si O Si O Si Si Si O O Si O O O O Hf Hf O Hf Hf O O Hf O O O Hf O O O O O O O Hf O Hf O O O O O Hf Hf O O O Hf Hf Hf O Hf O Hf O O O Hf O Hf O O O O O Hf O O O O O Hf O O Hf O Hf O O O Hf O O Hf Hf O O O Lu Lu O O O Lu O Lu", "tags": "1100110000001101000110000111010110110110110000010000101110000101010101111222211212222121212221212122212221121111211212122121111222121111111122121111111111", "positions_angstrom": [[4.606, 7.507, 14.348], [6.144, 2.365, 14.337], [2.245, 6.961, 6.032], [9.739, 0.756, 5.246], [-0.048, 1.382, 10.494], [7.214, 10.047, 10.04], [4.377, 3.445, 6.814], [8.325, 4.834, 6.594], [2.793, 5.748, 6.961], [3.972, 4.904, 6.182], [1.731, 2.239, 8.884], [9.006, 8.667, 5.573], [6.064, 7.658, 13.543], [5.646, 8.356, 12.108], [6.05, 4.673, 8.822], [7.709, 0.303, 11.41], [5.438, 9.182, 6.65], [8.047, 7.608, 6.371], [8.058, 1.578, 7.017], [2.366, 1.535, 11.412], [3.779, 8.034, 10.443], [2.16, 9.079, 7.783], [0.265, 2.458, 6.822], [9.608, 6.411, 8.605], [4.755, 3.789, 8.374], [6.929, 4.056, 9.992], [1.707, 8.276, 14.158], [0.061, 10.408, 11.11], [3.973, 8.956, 5.975], [5.534, 3.067, 11.917], [6.451, 1.424, 6.894], [7.783, 1.862, 10.982], [0.927, 3.779, 10.92], [10.213, 9.863, 7.453], [7.062, 3.246, 11.411], [8.03, 3.992, 12.482], [1.187, 9.284, 5.375], [5.62, 6.184, 9.391], [2.528, 0.673, 12.871], [9.506, 5.06, 7.707], [9.331, 6.095, 10.113], [0.774, 6.954, 14.064], [5.422, 9.258, 8.293], [1.712, 4.614, 7.432], [3.032, 2.526, 6.7], [6.487, 8.022, 6.244], [5.645, 2.652, 6.182], [4.328, 7.073, 9.346], [9.346, 2.083, 6.156], [3.34, 6.514, 8.273], [2.411, 8.58, 6.247], [6.914, 4.845, 7.441], [6.753, 0.234, 12.674], [8.411, 7.38, 7.98], [0.596, 9.415, 9.943], [9.105, 10.039, 11.716], [1.301, 2.312, 10.463], [0.404, 7.352, 8.376], [8.251, 6.157, 5.657], [1.647, 2.975, 7.455], [6.047, 0.08, 6.09], [4.434, 9.194, 11.493], [5.942, 1.275, 8.427], [4.863, 2.809, 13.397], [10.173, 9.781, 5.832], [5.842, 10.45, 9.336], [8.738, 3.546, 5.672], [4.722, 10.43, 10.482], [0.667, 8.96, 8.397], [3.678, 1.774, 13.405], [0.941, 10.399, 12.475], [2.118, 0.286, 14.498], [2.976, 4.773, 16.868], [1.538, 4.83, 21.154], [8.535, 4.824, 21.16], [-0.214, 0.688, 20.863], [-0.208, 7.413, 22.256], [6.621, 5.586, 17.956], [1.67, 7.268, 18.661], [6.789, 5.939, 20.876], [3.849, 5.725, 15.338], [6.789, 0.69, 20.869], [5.041, 6.269, 22.687], [-0.229, 3.41, 20.672], [3.288, 2.16, 22.255], [1.629, 9.772, 19.055], [1.536, 1.02, 22.672], [7.864, 7.154, 18.154], [5.035, 3.458, 22.64], [3.205, 9.785, 16.988], [1.546, 8.713, 22.619], [3.305, 8.662, 20.667], [-0.217, 2.161, 22.254], [0.518, 6.296, 12.659], [3.296, 7.415, 22.255], [4.978, 10.264, 15.186], [8.542, 8.71, 22.632], [8.286, 4.63, 18.921], [1.542, 6.273, 22.678], [1.53, 3.46, 22.622], [5.042, 10.075, 21.151], [8.48, 7.558, 16.048], [8.538, 1.015, 22.68], [3.291, 0.69, 20.861], [5.046, 8.711, 22.63], [6.749, 8.719, 18.599], [3.347, 8.402, 18.427], [5.041, 4.824, 21.163], [8.832, 0.504, 15.003], [3.367, 3.804, 18.574], [6.855, 1.233, 16.692], [6.826, 0.284, 14.666], [5.033, 1.015, 22.678], [8.629, 9.809, 18.959], [-0.08, 4.49, 16.849], [6.786, 2.161, 22.262], [3.564, 2.134, 17.82], [8.537, 10.074, 21.153], [9.645, 1.898, 17.984], [8.544, 6.268, 22.684], [3.296, 3.411, 20.674], [1.549, 5.888, 15.034], [3.293, 5.937, 20.87], [3.344, 9.086, 15.121], [6.64, 6.2, 13.339], [1.435, 4.526, 18.985], [5.119, 4.654, 19.006], [8.529, 3.458, 22.638], [6.784, 3.408, 20.677], [1.54, 10.079, 21.147], [5.059, 9.904, 18.927], [-0.212, 5.936, 20.87], [1.243, 5.894, 17.123], [7.379, 9.228, 16.728], [0.085, 8.702, 18.537], [5.525, 5.206, 16.248], [9.857, 7.695, 14.548], [5.275, 7.32, 18.348], [8.68, 0.479, 17.116], [3.164, 7.385, 16.478], [-0.214, 8.661, 20.67], [6.794, 7.415, 22.262], [9.982, 3.678, 18.536], [6.795, 8.659, 20.672], [7.884, 5.704, 16.028], [-0.309, 7.228, 17.123], [9.894, 4.927, 11.664], [4.817, 0.704, 17.19], [4.473, 4.296, 13.982], [-0.205, 9.729, 16.754], [7.125, 8.569, 14.366], [6.883, 4.554, 14.516], [3.452, 9.761, 12.61], [0.139, 9.881, 14.553]]}, "run_times": ["melt and quench of 2 cells with the learned potential PET-MAD, 64 runs (154 atoms): 1,735 to 4,875 s each on 4 vCPUs (AMD EPYC, Intel Xeon).", "r²SCAN relaxation, 128 runs (154 atoms): 93 to 988 s each on 16 vCPUs (AMD EPYC, Intel Xeon).", "HSE06 single point, 4 runs (154 atoms): 385 to 633 s each on 16 vCPUs (AMD EPYC, Intel Xeon)."]}